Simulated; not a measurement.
{"property": "adsorption energy beyond DFT", "adsorbate": "TiCl4", "adsorbate_name": "titanium tetrachloride", "adsorbate_formula": "Cl4Ti", "surface": "bare Ir(111)", "series": ["Adsorption of compounds of Ti on bare Ir(111), changing the ligands", "Adsorption of the compounds MCl4 on bare Ir(111), changing the central atom M", "Adsorption of TiCl4 on the close-packed faces of bare metals, changing the metal"], "definition": "The energy of the slab with one adsorbate, less those of the relaxed clean slab and the free adsorbate, so that a negative one means binding. It has no zero-point, thermal or spin–orbit term.", "slab": "The slab was cut from the bulk crystal, with 4 atomic layers. The lowest 2 are held at the bulk's places. Its cell has 64 Ir, and one adsorbate on one side, which is 0.98 per nm².", "structures": "A value beyond DFT is from single points on r²SCAN+rVV10's lattice and structures, and not at its own minimum. The structure with the adsorbate is the lowest found in which it stays whole, from poses that learned potentials proposed. Its Ti is bonded to 2 Ir of the surface; 3 of its Cl are each bonded to 1 Ir of the surface.", "methods": {"RPA": "Exact exchange and the RPA's correlation on PBEsol's orbitals, with PAW, cutoffs of 570 eV for the orbitals and 200 eV for the response, and the DFT code's own corrections for that cutoff and for the mesh. It takes the whole slab, without spin, in a cell 24 Å high, with a shifted 2×2 mesh, and the free adsorbate in a box. The slab has Fermi–Dirac smearing of 0.1 eV.", "the functionals": "Plane-wave PAW DFT, with a dipole correction and Gaussian smearing of 0.2 eV, extrapolated to none. r²SCAN+rVV10 relaxed the slabs at a cutoff of 570 eV with a shifted 2×2 mesh, and their energies are single points with a shifted 3×3 mesh. rev-vdW-DF2 and vdW-DF2 each relaxed the lowest structure and its references again, with no search of its own (so a looser form may be lower in it) and with the slab scaled to its own lattice, at 510 eV (570 for vdW-DF2). The free adsorbate is in a box, at Γ with 0.01 eV of smearing. The DFT code's cutoffs are the middle of a smooth edge, and its single points have its search for lower electronic states. The slab's runs have no spin, and that with the adsorbate was tested for a magnetic state."}, "known_errors": {"beyond DFT": "This sort of face and adsorbate is unchecked against measurements. Against 16 measured energies of NH₃ and small organic molecules on Cu, Ag, Au and Pt, RPA erred by 0.12 eV (18%) on average, and missed our marks for changes between like cases; r²SCAN+rVV10 erred by 0.22 eV (31%) in the same cases. In tests of convergence alone, a finer mesh or a higher response cutoff moved the RPA by 0.01 eV (1%) on average.", "the functionals": "Against 16 measured energies of NH₃ and small organic molecules on Cu, Ag, Au and Pt, r²SCAN+rVV10 failed our check. It missed them by 0.22 eV on average (31% of their mean), always binding too strongly, and changes between like cases by 0.22 eV (42%). The other methods' errors in the energies were 11% in rev-vdW-DF2, 34% in vdW-DF2 and 55% in RPBE (4 cases). None of those adsorbates had Cl or Ti. Against the RPA on its own structures, on Cu, Ru, Mo and TiN, r²SCAN+rVV10 bound molecules more strongly by 0.42 eV on average (44%, in 38 cases), and atoms and radicals by 0.45 eV (12%, in 17). rev-vdW-DF2 did so by 21% and 13%. In 70 random cases, two searches that were at least as thorough as this one differed by over 0.05 eV in five (by up to 1.2 eV, or about 50%), and in a sixth only one of them found a minimum with the molecule whole. So a lower structure is missed in a few per cent or more. In 25 cases, 1.3 to 2 times the area moved the energy by 0.02 eV on average (1%), and 0.19 at most. On ten metallic faces two more held layers moved CO's and O's energies by 0.06 eV on average (2%), and by 0.13 at most. "}, "adsorption_energy_eV": {"RPA": -2.04, "r²SCAN+rVV10": -2.36, "rev-vdW-DF2": -1.91}, "structure": {"about": "In Å, from the slab's nearest atom, with z along the outward normal.", "cell_ang": [[10.844, 0.0, 0.0], [-5.422, 9.391, 0.0], [0.0, 0.0, 28.0]], "adsorbate": ["Ti 0.44 0.73 2.22", "Cl 2.67 -0.22 2.40", "Cl -1.51 2.18 2.40", "Cl -0.40 -0.71 3.68", "Cl 1.63 2.80 2.39"], "nearest_atoms_of_the_slab": ["Ir 0.00 0.00 0.00", "Ir -1.36 2.41 0.00", "Ir 2.78 0.02 0.01", "Ir 1.42 2.45 0.02", "Ir 2.76 4.77 -0.09", "Ir -2.70 0.02 -0.09", "Ir 1.37 -2.33 -0.09", "Ir 4.13 2.41 -0.09", "Ir 0.03 4.79 -0.09", "Ir 4.12 -2.32 -0.09", "Ir -4.06 2.40 -0.08", "Ir 5.47 0.04 -0.08", "Ir -2.69 4.76 -0.08"]}, "run_times": ["the RPA on PBEsol's orbitals, in the DFT code, 2 runs (64 to 69 atoms): 188 to 196 s each on one H200.", "the RPA on PBEsol's orbitals, for the free adsorbate, in the DFT code (5 atoms): 21 s on one H200."]}